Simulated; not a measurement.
{"formula": "V6GaAl5", "space_group": "Immm", "property": "electric field gradients and quadrupole couplings", "method": {"name": "r²SCAN", "program": "dft", "known_error": "In our tests on 74 crystals, none a known magnet or with a U, 83 quadrupole couplings lay typically 10% from the measured ones, but small ones can be far off, and in four salts with nearly degenerate d orbitals Fe's Mössbauer splittings were mostly 1.6 to 3 times too large."}, "notes": ["The gradients are for atoms at rest. Vzz is the tensor's principal value of largest size. A coupling is the size of eQVzz/h, for the isotope's tabulated quadrupole moment Q (Stone, IAEA, INDC(NDS)-0833, 2021). A site's number counts its element's sites in the structure's order.", "The gradients are those of the magnetic state, whose order, uneven filling of the orbitals or slight distortion can give a site a gradient or an asymmetry that the structure's symmetry forbids. Where it makes a site's atoms differ, the largest is given. An NQR line leaves out the hyperfine field of that order, which would split it.", "The remaining notes are on the crystal's structure and ground state.", "r²SCAN can give a metal moments that are too large, or that the real one lacks, and can choose the wrong order.", "r²SCAN's large moments on V made several metals' volumes over 5% too large in our tests."], "caution": "Some of these results are doubtful; see the notes after them.", "structure": {"cell": {"a": 4.097, "b": 8.102, "c": 10.456}, "sites": [["V", "4g", 0, 0.2492, 0], ["V", "8l", 0, 0.2507, 0.333], ["Ga", "2b", 0, 0.5, 0.5], ["Al", "2c", 0.5, 0.5, 0], ["Al", "4i", 0, 0, 0.168], ["Al", "4j", 0.5, 0, 0.335]], "relaxed_in": "r²SCAN", "starting_structure": "a calculated one from the Alexandria database"}, "values": {"sites": {"V1": {"Vzz_1e21_V_per_m2": 3.57, "asymmetry": 0.73, "isotope": "51V", "quadrupole_coupling_size_MHz": 4.48, "highest_NQR_line_MHz": 0.907}, "V2": {"Vzz_1e21_V_per_m2": -3.97, "asymmetry": 0.78, "isotope": "51V", "quadrupole_coupling_size_MHz": 4.99, "highest_NQR_line_MHz": 1.0}, "Ga": {"Vzz_1e21_V_per_m2": -7.2, "asymmetry": 0.37, "isotope": "69Ga", "quadrupole_coupling_size_MHz": 29.8, "highest_NQR_line_MHz": 15.2}, "Al1": {"Vzz_1e21_V_per_m2": -2.49, "asymmetry": 0.42, "Vzz_axis": "along b", "isotope": "27Al", "quadrupole_coupling_size_MHz": 8.82, "highest_NQR_line_MHz": 2.56}, "Al2": {"Vzz_1e21_V_per_m2": -2.86, "asymmetry": 0.29, "Vzz_axis": "along b", "isotope": "27Al", "quadrupole_coupling_size_MHz": 10.1, "highest_NQR_line_MHz": 2.99}, "Al3": {"Vzz_1e21_V_per_m2": -2.4, "asymmetry": 0.36, "Vzz_axis": "along b", "isotope": "27Al", "quadrupole_coupling_size_MHz": 8.49, "highest_NQR_line_MHz": 2.49}}}, "ground_state": {"method": "r²SCAN", "program": "dft", "energy_above_hull_meV_per_atom": 35, "magnetic_order": "antiferromagnetic"}, "notes_on_the_results": {"notes": ["By Löwdin's projections, Al1's p orbital along the axis of Vzz holds 0.99 electrons, and the two across it 0.75 each on average; Al2's p orbital along the axis of Vzz holds 0.99 electrons, and the two across it 0.73 each on average; Al3's p orbital along the axis of Vzz holds 0.99 electrons, and the two across it 0.75 each on average. These counts move charge from anions to cations, so they compare only between sites with like neighbours, and to about 0.03 electron. In our tests such counts followed large changes of a gradient, but not always those of about 10%.", "At V1, V2 and Ga, a coarser mesh of k-points may change the gradient by up to a quarter, or by 0.04 × 10²¹ V/m² where it is small."]}, "run_times": {"this_property": ["r²SCAN single point with electric field gradients, 2 runs (12 atoms, spin-polarised): 40 s (540 k-points) and 75 s (1,080 k-points) on 16 vCPUs (AMD EPYC).", "r²SCAN single point (12 atoms, 540 k-points, spin-polarised): 42 s on 16 vCPUs (AMD EPYC).", "Together these used 42 vCPU-minutes."]}}